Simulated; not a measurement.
{"reaction": "[MoO₂Cl(OH)(H₂O)₂] + Cl⁻ + H⁺ ⇌ [MoO₂Cl₂(H₂O)₂] + H₂O", "what": "Exchange of hydroxide, oxide or water for Cl⁻, and a proton, to give Mo(VI) with 2 × chloride, at a net charge of 0", "ligand": {"name": "chloride", "as_a_neutral_molecule": "HCl", "SMILES_without_its_movable_protons,_and_with_its_donors_numbered": "[Cl-:1]"}, "about": "An equilibrium in water at 25 °C and infinite dilution, of the sort that decides what wet etches, cleans and polishes dissolve and keep in solution. A complex here has one central atom, and is given in its lowest form found, with whatever number of bound waters that has. Ions and ligands are crossed to fill series, so many of these species would really precipitate, polymerise or react further, or form too slowly to be seen, and none of that is considered.", "series": ["Exchange of hydroxide, oxide or water for Cl⁻, and a proton, to give M(VI) with 2 × chloride, at a net charge of 0", "Exchange of hydroxide, oxide or water for L, with a charge of −1, and a proton, to give Mo(VI) with 2 × L, at a net charge of 0", "Exchange of hydroxide, oxide or water for Cl⁻, and a proton, to give Mo(VI) with n × chloride, at a net charge of 0", "Exchange of hydroxide, oxide or water for Cl⁻, and a proton, to give Mo(VI) with 2 × chloride, at a net charge of q"], "method": {"solvent": "There are two models of the water, both inside a continuum. The fuller one gives each solute 12 explicit outer waters, beyond any that are bound to its centre. The other has no outer waters. The continuum has no hydrogen bonds, and hydrates small or highly charged ions too weakly, so without outer waters a reaction that neutralises charge is often too favourable by many powers of ten.", "structures": "The learned potential OrbMol-v2, with a cheap continuum and corrections from DFT, searched the number of bound waters, the donors, the protons' places, the shape and the conformation. The lowest forms were then relaxed in B3LYP-D4 by PySCF, in C-PCM water with SMD's radii, with def2-SVP on H to F, def2-TZVP on heavier atoms (less the main groups' f functions), and diffuse functions on N, chalcogens and halogens. They were ranked by their free energy in ωB97M-V, the main method, less 8 kJ/mol for each bound water, which is our estimate of its gain from outer waters. The lowest was given outer waters, as were any close second and any likely form with one or two more bound waters, which may last only among outer ones. The lowest of those was then taken, by that method and the potential's vibrations, or by DFT's own where those were in doubt. It's used in every method. The model with no outer waters uses the form from which that cluster was begun, which needn't be its own lowest. Except under its clusters, a species is described below as it is with no outer waters.", "outer_waters": "The learned potential searched about 250 arrangements of the outer waters on that form, and B3LYP-D4 relaxed the whole of the likeliest cluster in which the solute keeps its protons and ligands. Its vibrations are from one-sided differences of DFT's forces, less the potential's estimate of their anharmonic error. A solute X has the chemical potential of X(H₂O)₁₂, less that of (H₂O)₁₂ at a twelfth of the liquid's concentration. One minimum so stands for the liquid's many arrangements. Bound waters may come off as it relaxes, which leaves more than 12 outer ones, and those further ones are subtracted at water's own chemical potential. The solute's conformation isn't searched again among the waters, so it may keep an inner hydrogen bond that they would really open. A free ligand, or an ion with only water's ligands, usually has the mean of two or three independent searches. Any CCSD(T) value with outer waters is ωB97M-V's, plus what CCSD(T) changes in the reaction without them, in which each proton is for this counted as H₃O⁺ less H₂O. There is none if a species has another form among the waters.", "free_energies": "All methods share the terms for nuclear motion: a rigid rotor with B3LYP-D4's unscaled harmonic vibrations, from differences of its forces, with Grimme's free-rotor entropy for modes under about 100 cm⁻¹. Small imaginary wavenumbers, which waters' nearly free turns often give, count as real. The terms include the spin's multiplicity and the symmetry number, which for a complex and its clusters is that of its donors on the nearest ideal polyhedron, halved if it's chiral and its ligand isn't. A linear complex has the whole molecule's, if that is larger. Other forms, conformers and orbital degeneracy aren't counted. Solutes are at 1 mol/L, and water is the pure liquid.", "stand_ins": "So it searched again, with a closed-shell element standing in for the centre, for the outer waters of [MoO₂Cl(OH)(H₂O)₂], and for the outer waters of [MoO₂Cl₂(H₂O)₂]. DFT relaxed both results with the real element, and the second was taken if it was clearly lower or a new form.", "energies": "Final energies are single points by PySCF, in the def2-TZVPD basis with density fitting, in SMD's continuum of water at 25 °C, with SMD18's radii for Br and I and at least 2 Å for each metal. Elements past Kr have def2's scalar-relativistic core potentials, and there is no other relativity, no spin–orbit coupling and no counterpoise correction. The second continuum is C-PCM, with 1.2 times the van der Waals radii (1.32 Å for H, and at least 2.4 Å for metals) and no surface tensions. The values in a vacuum are on the same structures. There most ions with two or more negative charges don't bind their last electrons, which only the basis holds in. CCSD(T) is a composite estimate of its basis limit in a vacuum, with ωB97M-V's solvation energy added: Hartree–Fock in quadruple zeta, MP2's correlation extrapolated from triple and quadruple zeta (both by PySCF), and Psi4's DLPNO-CCSD(T) less its local MP2 in triple zeta, with its normal cut-offs, but for a tight one on pairs and looser ones on triples. The bases are jun-cc-pV(n+d)Z for H, B to F and Al to Cl, cc-pwCVnZ for the d block, and aug-cc-pwCVnZ less its highest diffuse shell for the heavier p block, with core potentials from Cu on. The d block's outer cores and the heavier p block's d shells are correlated, and other cores are frozen. On 14 small reactions of ours, the local approximation was 0.014 eV (0.6% of their mean size) from canonical CCSD(T) on average, and at most 0.04 eV (3%), and bound every complex a little too weakly. The local approximation can err more for a metal's oxo ions than for other species. On seven such reactions it was within 0.04 eV of canonical CCSD(T) for four, and off by 1.0, 2.2 and 2.3 powers of ten for the rest, the last being for HMnO₄'s pKa with no outer waters, which it puts at −2.0 against the canonical −4.3 (about 50% off).", "water": "With outer waters, a water molecule's chemical potential is the step from (H₂O)₁₂ to (H₂O)₁₃, by the means of about 16 searches of each. Without them, it's that of one molecule in the continuum, at 55.34 mol/L.", "protons": "With outer waters, the proton's chemical potential is calculated, as the step from (H₂O)₁₂ to H⁺(H₂O)₁₂. Without them it isn't calculated: its hydration free energy is −1112.5 kJ/mol, which Tissandier and colleagues derived from measurements (as given by Kelly, Cramer and Truhlar, J. Phys. Chem. B 111, 408).", "properties": "Charges, spins and Wiberg's bond orders are of ωB97M-V's orbitals in SMD, in intrinsic atomic orbitals that are built on the free atoms' Hartree–Fock orbitals. The frontier levels are that calculation's too, where the lowest empty one is often a diffuse state, and the dipole is about the centre of mass.", "tests": "Of 464 species that were searched again with twice the starts, 13 came out over 14 kJ/mol lower with outer waters, which is 2.5 powers of ten in a constant, and 13 as much higher. The largest fall was 25 kJ/mol. Of 925 searches of outer waters on ions that had several, 1 ended over 25 kJ/mol above their middle one, or the lower of two. Such a stray is left out, but wouldn't be noticed in a complex with a ligand, which nearly always has only one. In 189 reactions with no outer waters, ωB97M-V/def2-QZVPPD was 2.9 kJ/mol from the main method on average (4.2% of their free energies' mean size). In 189 reactions with no outer waters, ωB97M-V by Psi4 was 0.9 kJ/mol from the main method on average (1.3% of their free energies' mean size).", "runs": "The runs below include those on rival forms, whose warnings needn't apply to the forms that are used."}, "results": [{"model": "with 12 outer waters", "equation": "[MoO₂Cl(OH)(H₂O)₂] + Cl⁻ + H⁺ ⇌ [MoO₂Cl₂(H₂O)₂] + H₂O", "known_error": "We found too few measured constants of this sort to check it. As a rough guide, this is the check of our binding constants. Against 553 binding constants that were measured, or follow from measured constants, ωB97M-V's values with 12 outer waters were 2.5 powers of ten off on average (50% of their mean size), with a mean error of +1.8.", "scatter": "Independent searches of one solute's outer waters scatter by about 6 kJ/mol, which here is a standard deviation of about 1.5 in the value.", "log₁₀ K of exchange": {"ωB97M-V": -6.1, "PBE0-D3(BJ)": -7.7, "r²SCAN-D4": -9.5}}, {"model": "with no outer waters", "equation": "[MoO₂Cl(OH)(H₂O)₂] + Cl⁻ + H⁺ ⇌ [MoO₂Cl₂(H₂O)₂] + H₂O", "known_error": "We found too few measured constants of this sort to check it. As a rough guide, this is the check of our binding constants. Against 553 binding constants that were measured, or follow from measured constants, ωB97M-V's values with no outer waters were 9.3 powers of ten off on average (185% of their mean size), with a mean error of +9.3.", "log₁₀ K of exchange": {"ωB97M-V": 3.0, "PBE0-D3(BJ)": 6.2, "r²SCAN-D4": 4.4, "LC-ωPBE-D3(BJ)": 6.2}, "in_another_continuum": {"ωB97M-V in C-PCM": -0.1}}], "free_energy's_parts_kJ_per_mol": {"ωB97M-V energy in a vacuum": -1448.8, "ωB97M-V SMD solvation": 277.3, "the protons' cited hydration": 1112.5, "B3LYP-D4 nuclear motion, with spin and symmetry": 41.5, "total with no outer waters": -17.4, "ωB97M-V change to the model with outer waters": 52.2, "total with 12 outer waters": 34.8}, "species": [{"species": "[MoO₂Cl(OH)(H₂O)₂]", "spin": "singlet", "coordination_number": 6, "shape": "distorted octahedral", "opposite_each_other": ["Cl and OH", "H₂O and O", "H₂O and O"], "bonds_to_the_centre": [{"donor": "Cl", "B3LYP-D4_lengths_Å": [2.412], "ωB97M-V_bond_orders": [0.58]}, {"donor": "O", "B3LYP-D4_lengths_Å": [1.696, 1.699], "ωB97M-V_bond_orders": [1.79, 1.76]}, {"donor": "OH", "B3LYP-D4_lengths_Å": [1.91], "ωB97M-V_bond_orders": [0.78]}, {"donor": "H₂O", "B3LYP-D4_lengths_Å": [2.341, 2.375], "ωB97M-V_bond_orders": [0.19, 0.17]}], "ωB97M-V_charges_e": {"Mo": 1.78, "Cl": -0.52, "H₂O, on average": 0.13, "O, on average": -0.57, "OH": -0.38}, "most_positive_proton": {"on": "O", "ωB97M-V_charge_e": 0.436, "B3LYP-D4_bond_length_Å": 0.971}, "ωB97M-V_levels_eV": {"highest filled": -10.716, "lowest empty": -0.351}, "ωB97M-V_dipole_D": 12.65, "ωB97M-V_SMD_solvation_energy_kJ_per_mol": -135.0, "CCSD_T1_diagnostic": 0.0225, "B3LYP-D4_zero_point_energy_kJ_per_mol": 184.4, "symmetry_number": 1, "searched": {"relaxations by the learned potential": 264, "constitutions ranked by DFT": 11, "forms that DFT began to relax": 6}, "other_forms": [{"form": "[MoO₂Cl(OH)(H₂O)]", "spin": "singlet", "shape": "trigonal bipyramidal", "donors": {"Cl": 1, "O": 2, "OH": 1, "H₂O": 1}, "free_energy_above_it_with_no_outer_waters_kJ_per_mol": {"ωB97M-V": 10.3, "PBE0-D3(BJ)": 4.7, "r²SCAN-D4": 10.4, "LC-ωPBE-D3(BJ)": 9.1}}, {"form": "[MoO₂Cl(OH)]", "spin": "singlet", "shape": "tetrahedral", "donors": {"Cl": 1, "OH": 1, "O": 2}, "free_energy_above_it_with_no_outer_waters_kJ_per_mol": {"ωB97M-V": 6.2, "PBE0-D3(BJ)": -3.1, "r²SCAN-D4": 8.4, "LC-ωPBE-D3(BJ)": 2.4}}], "its_clusters_with_outer_waters": [{"hydrogen_bonds_given_to_the_outer_waters": 5, "hydrogen_bonds_taken_from_them": 3, "ωB97M-V_charge_on_them_e": 0.28, "B3LYP-D4_bonds_to_the_centre_Å": {"Cl": [2.46], "O": [1.711, 1.715], "OH": [1.887], "H₂O": [2.215, 2.253]}, "ωB97M-V_chemical_potential_less_that_with_no_outer_waters_kJ_per_mol": -10.6}]}, {"species": "Cl⁻", "spin": "singlet", "ωB97M-V_most_negative_donor's_charge_e": -1.0, "ωB97M-V_levels_eV": {"highest filled": -8.9, "lowest empty": 2.17}, "ωB97M-V_dipole_D": 0.0, "ωB97M-V_SMD_solvation_energy_kJ_per_mol": -269.7, "CCSD_T1_diagnostic": 0.0066, "B3LYP-D4_zero_point_energy_kJ_per_mol": 0.0, "symmetry_number": 1, "its_clusters_with_outer_waters": [{"hydrogen_bonds_given_to_the_outer_waters": 0, "hydrogen_bonds_taken_from_them": 4, "ωB97M-V_charge_on_them_e": -0.25, "ωB97M-V_chemical_potential_less_that_with_no_outer_waters_kJ_per_mol": -32.2}, {"hydrogen_bonds_given_to_the_outer_waters": 0, "hydrogen_bonds_taken_from_them": 4, "ωB97M-V_charge_on_them_e": -0.27, "ωB97M-V_chemical_potential_less_that_with_no_outer_waters_kJ_per_mol": -30.5}, {"hydrogen_bonds_given_to_the_outer_waters": 0, "hydrogen_bonds_taken_from_them": 4, "ωB97M-V_charge_on_them_e": -0.26, "ωB97M-V_chemical_potential_less_that_with_no_outer_waters_kJ_per_mol": -31.9}]}, {"species": "[MoO₂Cl₂(H₂O)₂]", "spin": "singlet", "coordination_number": 6, "shape": "distorted octahedral", "opposite_each_other": ["Cl and Cl", "H₂O and O", "H₂O and O"], "bonds_to_the_centre": [{"donor": "Cl", "B3LYP-D4_lengths_Å": [2.365, 2.365], "ωB97M-V_bond_orders": [0.65, 0.65]}, {"donor": "O", "B3LYP-D4_lengths_Å": [1.688, 1.688], "ωB97M-V_bond_orders": [1.85, 1.85]}, {"donor": "H₂O", "B3LYP-D4_lengths_Å": [2.355, 2.357], "ωB97M-V_bond_orders": [0.19, 0.19]}], "ωB97M-V_charges_e": {"Mo": 1.65, "Cl, on average": -0.45, "H₂O, on average": 0.12, "O, on average": -0.49}, "most_positive_proton": {"on": "O", "ωB97M-V_charge_e": 0.435, "B3LYP-D4_bond_length_Å": 0.972}, "ωB97M-V_levels_eV": {"highest filled": -11.043, "lowest empty": -1.066}, "ωB97M-V_dipole_D": 10.95, "ωB97M-V_SMD_solvation_energy_kJ_per_mol": -96.6, "CCSD_T1_diagnostic": 0.0216, "B3LYP-D4_zero_point_energy_kJ_per_mol": 151.1, "symmetry_number": 2, "searched": {"relaxations by the learned potential": 264, "constitutions ranked by DFT": 13, "forms that DFT began to relax": 9}, "other_forms": [{"form": "[MoO₂Cl₂(H₂O)]", "spin": "singlet", "shape": "trigonal bipyramidal", "donors": {"Cl": 2, "O": 2, "H₂O": 1}, "free_energy_above_it_with_no_outer_waters_kJ_per_mol": {"ωB97M-V": 20.0, "PBE0-D3(BJ)": 14.7, "r²SCAN-D4": 20.5, "LC-ωPBE-D3(BJ)": 17.4}}], "B3LYP-D4_harmonic_wavenumbers_cm⁻¹": "77i 62i 97 121 156 168 175 184 218 245 261 262 324 334 372 380 422 583 614 941 1005 1582 1587 3735 3738 3810 3811", "B3LYP-D4_atoms_Å": "Mo 0.000 0.000 0.000; Cl 0.596 -2.234 0.499; Cl -0.308 1.792 -1.513; O -0.926 -1.131 -1.848; O 0.992 0.782 1.120; O -1.524 0.018 0.724; O 1.868 -0.281 -1.406; H -0.607 -2.027 -2.048; H -0.957 -0.668 -2.702; H 1.855 0.138 -2.283; H 2.204 -1.181 -1.550", "its_clusters_with_outer_waters": [{"hydrogen_bonds_given_to_the_outer_waters": 4, "hydrogen_bonds_taken_from_them": 3, "ωB97M-V_charge_on_them_e": 0.22, "B3LYP-D4_bonds_to_the_centre_Å": {"Cl": [2.377, 2.403], "O": [1.694, 1.694], "H₂O": [2.253, 2.288]}, "ωB97M-V_chemical_potential_less_that_with_no_outer_waters_kJ_per_mol": 8.1}], "the_first_cluster's_B3LYP-D4_atoms_Å": "Mo 0.000 0.000 0.000; Cl 1.482 -1.775 0.549; Cl -1.204 1.537 -1.400; O -0.835 -1.514 -1.499; O 0.801 1.195 0.894; O -1.301 -0.462 0.981; O 1.436 0.189 -1.726; H -1.119 -2.381 -1.080; H -0.329 -1.745 -2.322; H 1.052 0.444 -2.609; H 2.042 -0.580 -1.936; O -4.331 -3.283 -1.011; H -4.120 -2.510 -1.591; H -4.733 -3.940 -1.599; O 5.716 1.223 -1.908; H 5.909 0.797 -1.059; H 4.833 1.656 -1.787; O -3.480 -1.097 -2.439; H -2.535 -1.123 -2.172; H -3.470 -1.224 -3.400; O 2.722 2.344 -4.545; H 3.449 1.941 -5.044; H 2.006 1.671 -4.549; O 5.019 -0.597 -3.822; H 4.689 -0.067 -4.564; H 5.318 0.066 -3.147; O 2.504 4.512 -0.193; H 2.740 3.768 -0.791; H 1.540 4.415 -0.039; O 0.534 -2.106 -3.768; H 0.339 -2.911 -4.270; H 1.467 -2.182 -3.453; O 3.230 2.359 -1.827; H 2.624 1.623 -1.598; H 3.096 2.457 -2.801; O 0.580 0.577 -4.249; H -0.302 0.957 -4.377; H 0.471 -0.400 -4.328; O -0.276 4.254 0.292; H -0.765 4.998 -0.092; H -0.593 3.475 -0.200; O -1.720 -3.730 -0.353; H -2.687 -3.687 -0.573; H -1.399 -4.545 -0.767; O 2.964 -1.806 -2.595; H 3.742 -1.400 -3.070; H 3.330 -2.451 -1.970"}], "run_times": ["a search by a learned potential (OrbMol-v2, with a cheap continuum), with single points by B3LYP-D4 in C-PCM water in PySCF, 3 runs (3 to 14 atoms): 18 to 99 s each on 8 vCPUs (AMD EPYC).", "relaxation of the likeliest forms by B3LYP-D4 in C-PCM water, in PySCF, 2 runs (11 to 12 atoms): 157 to 240 s each on 8 vCPUs (AMD EPYC, Intel Xeon).", "a search by a learned potential (OrbMol-v2, with a cheap continuum), with single points and forces by B3LYP-D4 in C-PCM water in PySCF, 2 runs (14 to 15 atoms): 151 to 152 s each on 8 vCPUs (AMD EPYC).", "relaxation of the likeliest forms by B3LYP-D4 in C-PCM water, in PySCF, 2 runs (3 to 8 atoms): 17 to 177 s each on 4 vCPUs (AMD EPYC).", "vibrations by B3LYP-D4 in C-PCM water, in PySCF, 4 runs (3 to 9 atoms): 5 to 241 s each on 4 vCPUs (AMD EPYC, Intel Xeon).", "def2-TZVPD single points in PySCF, in four functionals in SMD water, and in ωB97M-V also in C-PCM and a vacuum, 9 runs (1 to 12 atoms): 9 to 462 s each on 4 vCPUs (AMD EPYC, Intel Xeon).", "vibrations by B3LYP-D4 in C-PCM water, in PySCF, 2 runs (11 to 12 atoms): 142 to 151 s each on 16 vCPUs (AMD EPYC).", "a search for forms with more bound waters by a learned potential (OrbMol-v2, with a cheap continuum), with single points by B3LYP-D4 in C-PCM water in PySCF, 2 runs (14 to 15 atoms): 38 to 57 s each on 8 vCPUs (Intel Xeon).", "a search of outer waters by a learned potential (OrbMol-v2, with a cheap continuum), 5 runs (37 to 48 atoms): 419 to 914 s each on 32 vCPUs (AMD EPYC, Intel Xeon).", "relaxation with outer waters by B3LYP-D4 in C-PCM water, in PySCF, 7 runs (37 to 48 atoms): 310 to 1,105 s each on 16 vCPUs (AMD EPYC, Intel Xeon).", "a search of outer waters by a learned potential (OrbMol-v2, with a cheap continuum), with a closed-shell stand-in for the centre, 2 runs (47 to 48 atoms): 943 to 1,268 s each on 32 vCPUs (AMD EPYC).", "vibrations with outer waters by B3LYP-D4 in C-PCM water, in PySCF, 7 runs (37 to 48 atoms): 642 to 1,681 s each on 32 vCPUs (AMD EPYC).", "def2-TZVPD single points in PySCF, in three functionals in SMD water, 2 runs (47 to 48 atoms): 919 to 1,214 s each on 16 vCPUs (Intel Xeon).", "single point by B3LYP-D4 in C-PCM water, in PySCF (1 atoms): 11 s on 4 vCPUs (AMD EPYC).", "def2-TZVPD single points in PySCF, in three functionals in SMD water, 3 runs (37 atoms): 535 to 639 s each on 8 vCPUs (AMD EPYC, Intel Xeon)."]}